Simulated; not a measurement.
{"formula": "CaMo2O4", "space_group": "Fd-3m", "property": "relaxed structure and formation energy", "method": {"name": "r²SCAN+U (U = 2.7 eV on Mo)", "program": "our DFT code", "known_error": "On oxides and halides with a U in our tests, it missed measured formation enthalpies by 0.03 eV per atom and volumes by 1% on average. Its competing phases and elements may have used one too. Put on one zero, their energies agreed within 0.13 meV per atom in nine of ten, but about one magnetic run in fifty ended in another state."}, "notes": ["A learned potential took the relaxation's first steps, and DFT finished it. No distortion of lower symmetry was looked for, except any that an order of spins or orbitals brings, so the crystal may be unstable against one.", "The hull is built from a list of measured and predicted phases of these elements, in the same method. Most of those were relaxed by a learned potential and then loosely by DFT, which in a few left the potential's cell as it was.", "The energies of the metals with a U, and of O₂, F₂ and Cl₂, each have a shift that is fitted to measured formation enthalpies.", "The formation energy is relative to fcc Ca, Mo's fitted energy and O₂'s fitted energy.", "The relaxed crystal is itself among the listed phases, one from the Materials Project.", "In r²SCAN+U, our DFT code puts Mo₂O₃, of which our lists have no measured sample, 0.2 eV per Mo below a mixture of Mo and MoO₂, with the metal at its fitted energy. VASP, whose U acts on other orbitals, puts it 0.1 eV above. So the energy of a reaction in which trivalent Mo changes its valence is unsure by a few tenths of an eV per Mo, which can bear on the energy above the hull.", "Its gap is called direct or indirect in the zone of the magnetic cell, which is twice as large as the crystal's primitive cell and folds its bands.", "The gap in r²SCAN+U may be too narrow, but a U on Mo or W can also open a gap in a crystal that is really a metal.", "r²SCAN+U can choose the wrong magnetic order, or give one to a crystal that really has none."], "caution": "Some of these results are doubtful; see the notes after them.", "structure": {"origin_choice": 2, "cell": {"a": 9.142}, "sites": [["Ca", "8a", 0.125, 0.125, 0.125], ["Mo", "16d", 0.5, 0.5, 0.5], ["O", "32e", 0.2656, 0.2656, 0.2656]], "relaxed_in": "r²SCAN+U (U = 2.7 eV on Mo)", "before_relaxation": {"source": "a calculated one from the Materials Project", "space_group": "Fd-3m", "origin_choice": 2, "cell": {"a": 9.162}, "sites": [["Ca", "8a", 0.125, 0.125, 0.125], ["Mo", "16d", 0.5, 0.5, 0.5], ["O", "32e", 0.2673, 0.2673, 0.2673]]}}, "values": {"formation_energy_eV_per_atom": -2.353, "energy_above_hull_meV_per_atom": 34, "band_gap_eV": 3.03, "gap_is_direct": false, "least_direct_gap_eV": 3.21, "density_g_per_cm3": 5.15, "volume_Å3_per_atom": 13.65, "magnetic_order": "antiferromagnetic", "kind_of_order_is_decided_in_this_method": true, "net_moment_μB_per_formula_unit": 0.0, "dimensions_of_bonding": 3, "is_polar": false, "nearest_neighbours_Å": {"Mo–O": 2.15, "Ca–O": 2.23}, "neighbours": {"Ca": "4 O at 2.23 Å [CaO₄ tetrahedron]", "Mo": "6 O at 2.15 Å [MoO₆ octahedron, angles 82 to 98°]", "O": "3 Mo at 2.15 Å and 1 Ca at 2.23 Å"}, "shortest_distances_of_other_pairs_Å": {"Mo–Mo": 3.23, "Ca–Mo": 3.79, "Ca–Ca": 3.96}, "lowest_mixture_of_other_formulas": [{"formula": "CaMoO3", "space_group": "P2_1/c", "share_of_atoms": 0.714, "formation_energy_eV_per_atom": -2.637, "structure_is_from": "the Materials Project"}, {"formula": "Mo2O3", "space_group": "R-3c", "share_of_atoms": 0.238, "formation_energy_eV_per_atom": -1.926, "structure_is_by_analogy": true}, {"formula": "Mo", "share_of_atoms": 0.048}], "energy_above_that_mixture_meV_per_atom": -11}, "notes_on_the_results": {"notes": ["Through its 4 O, Ca shares corners with 12 Mo. Through its 6 O, Mo shares edges with 6 Mo, and corners with 6 Ca.", "The crystal lies 34 meV per atom above another structure of this formula, one from the Materials Project in space group Pnma. That structure has a formation energy of −2.387 eV per atom and 11.9 Å³ per atom, and is listed with 28 atoms in its primitive cell. On its own mesh of k-points, that structure's gap is 3.4 eV in r²SCAN+U (a full calculation may find another magnetic order, and a gap that differs by about 1 eV).", "The lowest calculated mixture of competing phases rests on the fitted energy of Mo, with which that metal's compounds are usually off by 0.1 eV for each of its atoms, and seldom by over 0.3. Alloys and other metal-rich compounds of Mo are left out in r²SCAN+U, and one of them might lower the mixture.", "In its magnetic order, a distortion strains the crystal by up to 2.2% and shifts atoms by up to 0.06 Å, which is averaged out in the structure that is given.", "Occupations of the d shells' natural orbitals, out of 1 for each spin, with U = 2.7 eV on Mo: Mo, majority 0.98 × 3, 0.30, 0.29 and minority 0.26, 0.25, 0.11, 0.10 × 2.", "A U works against bonds between atoms of Mo or W, and favours moments in their place. In our tests the U stretched the Mo–Mo pairs of four halides 0.6 to 0.7 Å beyond their measured lengths, which r²SCAN alone missed by 0.2 to 0.3. It stretched two other crystals' by 0.2, and left several as they were. In this crystal, atoms of Mo or W have moments, and their polyhedra share edges or faces. Not all such neighbours really bond. But if these do, their moments, their couplings and the gap may be false, and a form with shorter bonds may be more stable. An oxide may also seem much more stable than it is: of 36 with such moments, the U lowered the energy above the hull in 28, and by over 100 meV per atom in 11."]}, "run_times": {"relaxation_and_ground_state": ["The learned potential PET-MAD, first guess at the structure, which DFT may not use (14 atoms): 16 s on 4 vCPUs (AMD EPYC).", "Our DFT code, r²SCAN+U single point, 10 runs: from 5 s (14 atoms, 4×4×4 k-mesh, spin-polarised, light settings) to 57 s (28 atoms, 96 k-points, spin-polarised) on 4 vCPUs, summing to 3.1 min.", "Our DFT code, r²SCAN+U relaxation, 2 runs (spin-polarised, 6 steps): 13 s (14 atoms, 4×4×4 k-mesh) and 36 s (28 atoms, 36 k-points) on 4 vCPUs.", "Our DFT code, r²SCAN+U single point with band energies (28 atoms, 96 k-points, bands at 42 k-points, spin-polarised): 42 s on 16 vCPUs (AMD EPYC).", "Our DFT code, r²SCAN+U single point with band energies, 2 runs (28 atoms, 96 k-points, spin-polarised): 48 s (bands at 12 k-points) and 79 s (bands at 6 k-points) on 4 vCPUs (Intel Xeon).", "Together these used 36 vCPU-minutes."]}}